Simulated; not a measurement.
{"formula": "Ga4Sb3As", "space_group": "P-43m", "property": "surface energy and band edges", "of": {"face": "(2 1 0)", "termination": "half a plane of SbAs, with Ga at 0.64 Å beneath it as cut"}, "method": {"name": "r²SCAN+rVV10 on a slab, with HSE06 for the band edges that are marked so", "program": "dft", "known_error": "In our tests on ten faces, ionisation energies were on average 0.4 eV off in HSE06 and 0.8 in r²SCAN, and up to 1.1 and 1.7 too low (MgO), and seven faces' affinities 0.3 and 0.4 eV off on average, and up to 0.9 and 1.2; the surface energy is untested."}, "notes": ["The cut leaves half of one plane on each side, and a face that ends in a whole plane can have very different values.", "The cut breaks 7.5 Ga–Sb (2.63 Å) and 2.5 Ga–As (2.50 Å) bonds per nm², for the two new faces together.", "The slab is bare and stoichiometric. A learned potential (PET-OMat) chose its cut and starting positions, from which r²SCAN+rVV10 relaxed it, with its middle held. A reconstruction may have been missed.", "The remaining notes are on the crystal's structure and ground state.", "With spin–orbit coupling a gap in r²SCAN+rVV10 is usually too narrow, so it needn't be nearer the real one than the gap without."], "caution": "Some of these results are doubtful; see the notes after them.", "values": {"surface_energy_J_per_m2": 0.89, "ionisation_energy_eV": 4.72, "electron_affinity_eV": 4.6, "ionisation_energy_hse06_eV": 4.85, "electron_affinity_hse06_eV": 4.38, "gap_at_face_eV": 0.12, "tensile_surface_stress_averaged_over_directions_N_per_m": 1.1, "outer_atoms_move_out_from_slab_middle_A": {"Sb": -0.03, "As": -0.24}}, "structure": {"cell": {"a": 5.993}, "sites": [["Ga", "4e", 0.241, 0.241, 0.241], ["Sb", "3c", 0, 0.5, 0.5], ["As", "1a", 0, 0, 0]], "relaxed_in": "r²SCAN+rVV10", "starting_structure": "an ordered model of a disordered alloy, made by putting other elements into a structure from the Materials Project or the Crystallography Open Database and relaxing it with the learned potential PET-OMat", "slab": {"atoms": 96, "thickness_A": 16.1, "surface_cell": {"a": 11.99, "b": 13.4, "gamma": 90.0}}}, "ground_state": {"method": "r²SCAN+rVV10", "program": "dft", "energy_above_hull_meV_per_atom": 24, "magnetic_order": "none"}, "notes_on_the_results": {"notes": ["Relaxing forms new Ga–Ga bonds of 2.66 Å.", "It moves Ga atoms by up to 2.2 Å, so the values are of a face that has rearranged, and may no longer end as it was cut.", "The values leave out spin–orbit coupling, which takes the crystal's gap from 0.12 to 0.00 eV, and can move both band edges. If it inverts the bands, the real face may have states that cross the gap.", "Another cut of this face gives 0.88 J/m², as the mean of its two sides.", "Another cut of this face, which the learned potential puts about as low or lower, wasn't calculated to the end or failed a check.", "The remaining notes are on the crystal's structure and ground state.", "In r²SCAN+rVV10, a gap as narrow as this crystal's is often half the real one, or less."]}, "run_times": {"this_property": ["The learned potential PET-OMat, first guess at the structure, which DFT may not use (8 atoms): 16 s on 4 vCPUs (Intel Xeon).", "The learned potential PET-OMat, screening and relaxations of candidate slabs, 4 runs (at most 128 atoms): from 58 s (1 face) to 2.8 min (9 faces) on 16 vCPUs, summing to 5.8 min.", "r²SCAN+rVV10 single point, 26 runs: from 15 s (32 atoms, 6 k-points, cell with vacuum) to 4.1 min (80 atoms, 28 k-points, cell with vacuum) on 16 vCPUs, summing to 33 min.", "r²SCAN+rVV10 single point, 9 runs: from 12 s (8 atoms, 160 k-points) to 93 s (8 atoms, 1,120 k-points) on 4 vCPUs (AMD EPYC), summing to 6.2 min.", "r²SCAN+rVV10 relaxation in a fixed cell, 10 runs (cell with vacuum): from 29 s (24 atoms, 12 k-points, 4 steps) to 6.1 min (64 atoms, 4 k-points, 32 steps) on 16 vCPUs (AMD EPYC), summing to 21 min.", "r²SCAN+rVV10 single point with band energies, 5 runs (cell with vacuum): from 78 s (40 atoms, 20 k-points, bands at 22 k-points) to 4.6 min (96 atoms, 9 k-points, bands at 12 k-points) on 16 vCPUs (AMD EPYC), summing to 13 min.", "r²SCAN+rVV10 single point with band energies (8 atoms, 5×5×5 k-mesh, bands at 1 k-point): 7 s on 4 vCPUs (AMD EPYC).", "HSE06 single point with band energies, 2 runs (8 atoms, 5×5×5 k-mesh): 42 s (bands at 2 k-points) and 42 s (bands at 3 k-points) on 16 vCPUs (AMD EPYC).", "HSE06 single point, 2 runs (6 k-points, cell with vacuum): 8.5 min (24 atoms) and 21 min (32 atoms) on 16 vCPUs (AMD EPYC).", "HSE06 single point, 3 runs (cell with vacuum): from 22 min (48 atoms, 6 k-points) to 2.2 h (64 atoms, 4 k-points) on 32 vCPUs, summing to 3.0 h.", "Together these used 124 vCPU-hours.", "These runs were for 8 cuts of its faces together."]}}